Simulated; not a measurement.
{"formula": "CaMg30FeO32", "space_group": "P4/mmm", "property": "refractive index and optical absorption", "method": {"name": "r²SCAN+U by independent particles, moved to HSE06's gap, without excitons, local fields, phonons or spin–orbit coupling", "program": "dft", "known_error": "We have no test on magnets, and in our tests on 54 other crystals with direct gaps over 1.2 eV, it missed the refractive index measured below the gap by 3% on average."}, "notes": ["In a magnet one shift for all transitions is crude, and those within an ion's own shell, which colour many such crystals, are missing.", "The onsets share the error of HSE06's gap. In our tests on 44 magnetic insulators of 3d metals, HSE06 missed the measured gap, mostly an edge of absorption, by 0.7 eV on average, and was usually too wide.", "The remaining notes are on the crystal's structure and ground state.", "In our tests on oxides, the gap in r²SCAN with a U missed measured ones by 0.5 eV on average, and was about as often too wide as too narrow.", "r²SCAN+U can choose the wrong magnetic order, or give one to a crystal that really has none."], "caution": "The crystal's structure or ground state is in some doubt; see the notes after the results.", "values": {"refractive_index_at_long_wavelengths": 1.73, "electronic_permittivity": 3.0, "refractive_index_at_589_nm": 1.75, "birefringence_at_long_wavelengths": 0.002, "birefringence_at_589_nm": 0.002, "abbe_number": 55, "onset_of_direct_absorption_at_1_per_μm_eV": 5.83, "onset_above_band_gap_eV": 2.08, "onset_of_direct_absorption_at_10_per_μm_eV": 6.32, "direct_absorption_at_589_nm_per_μm": 0, "efficiency_of_an_ideal_solar_cell_0.5_μm_thick_by_direct_absorption_percent": 0.0}, "structure": {"cell": {"a": 8.477, "c": 8.448}, "sites": [["Ca", "1a", 0, 0, 0], ["Mg", "1c", 0.5, 0.5, 0], ["Mg", "1d", 0.5, 0.5, 0.5], ["Mg", "2e", 0, 0.5, 0.5], ["Mg", "2f", 0, 0.5, 0], ["Mg", "4j", 0.2531, 0.2531, 0], ["Mg", "4k", 0.25, 0.25, 0.5], ["Mg", "8s", 0.2547, 0, 0.253], ["Mg", "8t", 0.2506, 0.5, 0.2506], ["Fe", "1b", 0, 0, 0.5], ["O", "2g", 0, 0, 0.262], ["O", "2h", 0.5, 0.5, 0.2502], ["O", "4i", 0, 0.5, 0.251], ["O", "4l", 0.2623, 0, 0], ["O", "4m", 0.2591, 0, 0.5], ["O", "4n", 0.2522, 0.5, 0], ["O", "4o", 0.2514, 0.5, 0.5], ["O", "8r", 0.2496, 0.2496, 0.2499]], "relaxed_in": "r²SCAN+U (U = 2.5 eV on Fe)", "starting_structure": "a calculated one from the Materials Project"}, "ground_state": {"method": "r²SCAN+U", "program": "dft", "energy_above_hull_meV_per_atom": 19, "magnetic_order": "ferromagnetic", "kind_of_order_is_decided_in_this_method": false}, "notes_on_the_results": {"notes": ["Every transition is moved up by 0.31 eV, which makes the least direct gap 3.77 eV, as in HSE06. The band gap in HSE06 is 3.75 eV, and without phonons nothing is absorbed between the two. The calculated cell is nearly 32 copies of a smaller one, whose bands it folds together, so the least direct gap here may be an indirect gap of that smaller cell.", "The transition across r²SCAN+U's least direct gap, at Γ in this cell's folded zone, is forbidden or nearly so: its Kane energy 2|p|²/m is under 0.01 eV. The first transition at that point whose mean Kane energy is 1 eV or more lies 2.06 eV higher.", "Direct absorption that is under 1 per μm, but can still matter in a thick piece, begins at the least direct gap of 3.77 eV.", "The polarisations' onsets lie close together: their spread, from where one reaches 1 per μm to where all do, is 0.01 eV.", "Up to 11 eV, the mean ε₂, smoothed by 0.1 eV, has a peak of 3.5 at 9.9 eV.", "The remaining notes are on the crystal's structure and ground state.", "The lowest calculated mixture of competing phases rests on the fitted energy of Fe, with which that metal's compounds are usually off by 0.1 eV for each of its atoms, and seldom by over 0.3. Alloys and other metal-rich compounds of Fe are left out in r²SCAN+U, and one of them might lower the mixture.", "The magnetic order is undecided, since the lowest states are too close to rank with confidence. The spins lie 8.4 Å or more apart and hardly couple, so they would be paramagnetic at all but the lowest temperatures."]}, "run_times": {"this_property": ["HSE06 single point with band energies, 2 runs (64 atoms, 8 k-points, bands at 3 k-points, spin-polarised): 51 to 74 s each on 32 vCPUs.", "PBEsol+U single point, 2 runs (64 atoms, 4 k-points, spin-polarised): 17 to 33 s each on 4 vCPUs (Intel Xeon).", "PBEsol+U search for the lowest filling of the orbitals (64 atoms, 4 k-points, spin-polarised, light settings): 2.4 min on 4 vCPUs (Intel Xeon Platinum 8259CL).", "r²SCAN+U single point with independent-particle optics (64 atoms, 128 k-points, 421 bands, k·p interpolation between the k-points, spin-polarised): 3.7 min on 16 vCPUs (Intel Xeon).", "r²SCAN+U single point with independent-particle optics (64 atoms, 128 k-points, 1 k-point for the optics, 99 empty bands, spin-polarised): 3.5 min on 16 vCPUs (Intel Xeon).", "Together these used 3.2 vCPU-hours."]}}